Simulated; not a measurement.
{"formula": "Mn2CoRu", "space_group": "Imm2", "property": "relaxed structure and formation energy", "method": {"name": "r²SCAN", "program": "dft", "known_error": "On magnetic metals in our tests, it missed measured formation enthalpies by 0.08 eV per atom and volumes by 2% on average. Its competing phases and elements may have used any of our builds. Put on one zero, their energies agreed within 0.13 meV per atom in nine of ten, but about one magnetic run in fifty ended in another state."}, "notes": ["A learned potential took the relaxation's first steps, and DFT finished it. No distortion of lower symmetry was looked for, except any that an order of spins or orbitals brings, so the crystal may be unstable against one.", "The hull is built from a list of measured and predicted phases of these elements, in the same method. Most of those were relaxed by a learned potential and then loosely by DFT, which in a few left the potential's cell as it was.", "In our tests the cohesive energies of 22 transition metals missed by 0.4 eV per atom on average, and a compound carries its elements' errors in proportion.", "The states at the Fermi level are averaged over about 0.1 eV.", "A label such as Mn1 counts that element's sites, in the structure's order.", "The formation energy is relative to antiferromagnetic δ-Mn (lower in r²SCAN than its usual form), ferromagnetic fcc Co (lower in r²SCAN than its usual form) and hcp Ru.", "Our list of phases has no other structure of this formula, so none was compared.", "r²SCAN puts the magnetic metals Cr, Fe and Co too low in energy beside many of their compounds, so one that has been made can seem unstable, most of all where that element is among its competing phases. In our tests, the formation energies of CoSb, Co₂P, Zr₂Co, HfCo₂, FeGe, FeSi and Cr₃Si lay about 0.1 to 0.2 eV per atom above measured ones, but those of Pt's alloys with Cr or Fe (CrPt₃, FePt, FePt₃ and Fe₃Pt) lay about as far below.", "A non-collinear magnetic order, of which none was calculated, may be lower.", "r²SCAN can give a metal moments that are too large, or that the real one lacks, and can choose the wrong order.", "r²SCAN's large moments on Mn made several metals' volumes over 5% too large in our tests."], "values": {"formation_energy_eV_per_atom": -0.105, "energy_above_hull_meV_per_atom": 65, "cohesive_energy_eV_per_atom": 4.48, "band_gap_eV": 0.0, "states_at_fermi_level_per_eV_per_atom": 0.44, "unenhanced_sommerfeld_coefficient_mJ_per_K2_per_mol_of_atoms": 1.03, "density_g_per_cm3": 8.62, "volume_Å3_per_atom": 13.0, "magnetic_order": "antiferromagnetic", "kind_of_order_is_decided_in_this_method": true, "net_moment_μB_per_formula_unit": 0.0, "dimensions_of_bonding": 3, "is_polar": true, "nearest_neighbours_Å": {"Co–Ru": 2.51, "Mn–Co": 2.52}, "neighbours": {"Mn1": "4 Co at 2.57 Å, 4 Ru (2 at 2.61 and 2 at 2.87 Å) and 6 Mn (2 at 2.61, 2 at 2.87 and 2 at 3.07 Å)", "Mn2": "4 Co (2 at 2.52 and 2 at 2.95 Å), 4 Ru at 2.57 Å and 6 Mn (2 at 2.61, 2 at 2.87 and 2 at 3.07 Å)", "Co": "4 Ru (2 at 2.51 and 2 at 2.96 Å) and 8 Mn (2 at 2.52, 4 at 2.57 and 2 at 2.95 Å)", "Ru": "4 Co (2 at 2.51 and 2 at 2.96 Å), 8 Mn (4 at 2.57, 2 at 2.61 and 2 at 2.87 Å) and 2 Ru at 3.07 Å"}, "shortest_distances_of_other_pairs_Å": {"Co–Co": 3.07}, "lowest_mixture_of_other_formulas": [{"formula": "Mn2Co", "space_group": "I4/mmm", "share_of_atoms": 0.75, "formation_energy_eV_per_atom": -0.227, "structure_is_from": "our own calculations"}, {"formula": "Ru", "share_of_atoms": 0.25}], "energy_above_that_mixture_meV_per_atom": 65}, "structure": {"cell": {"a": 3.065, "b": 4.126, "c": 8.222}, "sites": [["Mn", "2a", 0, 0, 0], ["Mn", "2b", 0, 0.5, 0.2426], ["Co", "2a", 0, 0, 0.4987], ["Ru", "2b", 0, 0.5, 0.757]], "relaxed_in": "r²SCAN", "before_relaxation": {"source": "a calculated one from the Alexandria database", "space_group": "I-4m2", "cell": {"a": 3.627, "c": 7.327}, "sites": [["Mn", "2a", 0, 0, 0], ["Mn", "2c", 0, 0.5, 0.25], ["Co", "2b", 0, 0, 0.5], ["Ru", "2d", 0, 0.5, 0.75]]}}, "notes_on_the_results": {"notes": ["The crystal's relaxation began in space group I-4m2 with 4 atoms in the primitive cell, and didn't keep that symmetry."]}, "run_times": {"relaxation_and_ground_state": ["The learned potential PET-OMat, first guess at the structure, which DFT may not use (4 atoms): 7 s on 4 vCPUs (AMD EPYC).", "r²SCAN single point, 22 runs (spin-polarised): from 8 s (4 atoms, 972 k-points, light settings) to 29 s (8 atoms, 432 k-points, light settings) on 4 vCPUs (Intel Xeon), summing to 5.2 min.", "r²SCAN single point, 9 runs (8 atoms, spin-polarised): from 7 s to 22 s (both of those: 432 k-points, light settings) on 16 vCPUs, summing to 2.3 min.", "r²SCAN relaxation, with its SCF unconverged (4 atoms, 800 k-points, spin-polarised, 3 steps): 4.6 min on 4 vCPUs (Intel Xeon).", "r²SCAN relaxation (4 atoms, 800 k-points, spin-polarised, 9 steps): 3.9 min on 16 vCPUs (Intel Xeon).", "r²SCAN relaxation, 3 runs (spin-polarised): from 9 s (8 atoms, 378 k-points, 4 steps) to 41 s (8 atoms, 384 k-points, 10 steps) on 16 vCPUs, summing to 64 s.", "r²SCAN relaxation, 2 runs (4 atoms, 800 k-points, spin-polarised): 15 s (2 steps) and 29 s (6 steps) on 4 vCPUs (Intel Xeon).", "r²SCAN single point with band energies (8 atoms, 864 k-points, bands at 336 k-points, spin-polarised): 37 s on 16 vCPUs (Intel Xeon).", "Together these used 2.8 vCPU-hours."]}}